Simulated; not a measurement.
{"formula": "C15H11Cl2NO2", "space_group": "P-1", "property": "refractive index and optical absorption", "method": {"name": "r²SCAN+rVV10 by independent particles, moved to HSE06's gap, without excitons, local fields, phonons or spin–orbit coupling", "program": "dft", "known_error": "In our tests on three crystals of molecules or rare-gas atoms the refractive index was 6 to 9% too high, partly because their relaxed cells are denser than the measured ones."}, "notes": ["Local fields, which are strong in a molecule or a molecular ion, would lower the index most along its bonds, and can halve the birefringence, though they hardly changed a carbonate's.", "The onsets rest on HSE06's gap, which is too narrow in such crystals, and leave out excitons, which lower a real edge and so take back much of that error, or reverse it. In our two tests, that gap lay 0.3 and 0.4 eV above the measured edge of absorption.", "Coordinates of k are in the reciprocal axes of the conventional cell.", "The remaining notes are on the crystal's structure and ground state.", "In a crystal of molecules, the gap in r²SCAN+rVV10 was typically 35 to 45% narrower than by G₀W₀ in our tests."], "structure": {"cell": {"a": 5.932, "b": 9.845, "c": 11.604, "alpha": 83.22, "beta": 77.62, "gamma": 81.85}, "sites": [["C", "2i", 0.0122, 0.1034, 0.2647], ["C", "2i", 0.0281, 0.5661, 0.3473], ["C", "2i", 0.0701, 0.2203, 0.1855], ["C", "2i", 0.0808, 0.1996, 0.7265], ["C", "2i", 0.0977, 0.6659, 0.8215], ["C", "2i", 0.1043, 0.8417, 0.3122], ["C", "2i", 0.1148, 0.338, 0.7109], ["C", "2i", 0.1825, 0.9798, 0.2748], ["C", "2i", 0.2066, 0.6082, 0.3904], ["C", "2i", 0.2086, 0.8932, 0.6623], ["C", "2i", 0.2475, 0.7448, 0.3709], ["C", "2i", 0.3165, 0.6651, 0.7491], ["C", "2i", 0.3692, 0.7775, 0.6685], ["C", "2i", 0.372, 0.3036, 0.0207], ["C", "2i", 0.3785, 0.7296, 0.0429], ["H", "2i", -0.0013, 0.5417, 0.6408], ["H", "2i", 0.0575, 0.578, 0.8836], ["H", "2i", 0.1918, 0.1255, 0.7726], ["H", "2i", 0.2515, 0.371, 0.746], ["H", "2i", 0.2535, 0.9809, 0.6002], ["H", "2i", 0.3153, 0.5333, 0.4373], ["H", "2i", 0.279, 0.6494, 0.0299], ["H", "2i", 0.3922, 0.7782, 0.3988], ["H", "2i", 0.3781, 0.7281, 0.137], ["H", "2i", 0.405, 0.1342, 0.1377], ["H", "2i", 0.4454, 0.5762, 0.7559], ["O", "2i", 0.2622, 0.4078, 0.9824], ["O", "2i", 0.3935, 0.987, 0.2494], ["N", "2i", 0.2922, 0.2162, 0.1151], ["Cl", "2i", 0.2321, 0.8924, 0.9981], ["Cl", "2i", 0.3599, 0.2273, 0.4259]], "relaxed_in": "r²SCAN+rVV10", "starting_structure": "a measured one from the Crystallography Open Database"}, "values": {"refractive_index_at_long_wavelengths": 1.83, "electronic_permittivity": 3.34, "refractive_index_at_589_nm": 1.89, "refractive_index_at_589_nm_by_polarisation": {"at 23° from c": 1.64, "nearly perpendicular to the bc plane": 1.98, "at 29° from b": 2.04}, "birefringence_at_long_wavelengths": 0.337, "birefringence_at_589_nm": 0.403, "abbe_number": 15, "onset_of_direct_absorption_at_1_per_μm_eV": 3.4, "onset_above_band_gap_eV": 0.22, "onset_of_direct_absorption_at_10_per_μm_eV": 3.48, "direct_absorption_at_589_nm_per_μm": 0, "efficiency_of_an_ideal_solar_cell_0.5_μm_thick_by_direct_absorption_percent": 1.5}, "ground_state": {"method": "r²SCAN+rVV10", "program": "dft", "energy_above_hull_meV_per_atom": 260, "magnetic_order": "none"}, "notes_on_the_results": {"notes": ["Every transition is moved up by 0.76 eV, which makes the least direct gap 3.40 eV, as in HSE06. The band gap in HSE06 is 3.17 eV, and without phonons nothing is absorbed between the two.", "The transition across r²SCAN+rVV10's least direct gap, at the zone-boundary point k = (0, 0, 0.5), is weak: its Kane energy 2|p|²/m is 0.36 eV, as a mean over polarisations. The first transition at that point whose mean Kane energy is 1 eV or more lies 1.28 eV higher. But absorption is strong just above that gap, so the transition across the least direct gap doesn't describe the edge.", "Some polarisation reaches 1 per μm at 3.40 eV, and at 4.38 eV all of them do, a spread of 0.98 eV. The first polarisation lies at 37° from b and the last at 23° from c, 74° apart. In between, the strongest absorption falls back to 0.90 per μm, at 3.87 eV.", "Up to 10 eV, the mean ε₂, smoothed by 0.1 eV, has peaks of 1.8 at 3.6 eV, 5.6 at 4.8 eV, 3.8 at 6.2 eV and 1.4 at 7.6 eV.", "Sunlight (AM1.5G) offers 1.1 mA/cm² above the band gap of 3.17 eV, of which a film 500 nm thick on a mirror, with no reflection at its front, absorbs 0.6 by direct transitions. With only the radiative loss of a perfect absorber with that gap, a film's efficiency would be 1.5%.", "The remaining notes are on the crystal's structure and ground state.", "Its volume ends 7% smaller than in the measured structure from which it began. The calculation leaves out thermal and zero-point expansion."]}, "run_times": {"this_property": ["HSE06 single point with band energies (62 atoms, 16 k-points, bands at 4 k-points): 46 s on 32 vCPUs (Intel Xeon).", "r²SCAN+rVV10 single point with independent-particle optics (62 atoms, 36 k-points, 18-point k-mesh for the optics, 257 bands, k·p interpolation between the k-points): 33 s on 16 vCPUs (AMD EPYC).", "r²SCAN+rVV10 single point with independent-particle optics (62 atoms, 36 k-points, 1 k-point for the optics, 88 empty bands): 36 s on 16 vCPUs (Intel Xeon).", "Together these used 43 vCPU-minutes."]}}